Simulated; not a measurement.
{"formula": "AsSe2", "space_group": "C2", "property": "point defect", "of": {"defect": "P on Se's site", "site": ["Se", "4c", 0.0333, 0.2789, 0.932]}, "method": {"name": "r²SCAN+rVV10 supercell at one k-point, searched from several starting structures in PBEsol, corrected for its size, and set against HSE06's band edges", "program": "VASP 6.6.1, with our DFT code for the band edges and the permittivity, and pydefect 0.10.1 for the correction", "known_error": "Twenty-four acceptors' levels were 0.26 eV from measured ones on average, and mostly too deep; formation energies were 0.5 eV off for Schottky and Frenkel pairs, nearly all in halides, and a like calculation of neutral oxygen vacancies was 0.8 eV off."}, "notes": ["Only the nearest neighbours are listed, so longer bonds may be left out.", "The remaining notes are on the crystal's structure and ground state.", "The gap in r²SCAN+rVV10 is typically 20 to 30% too narrow, by our tests."], "structure": {"cell": {"a": 15.449, "b": 4.167, "c": 11.925, "beta": 124.1}, "sites": [["As", "4c", 0.1322, 0, 0.4403], ["As", "4c", 0.1841, 0.9133, 0.059], ["Se", "4c", 0.0333, 0.2789, 0.932], ["Se", "4c", 0.0916, 0.3678, 0.5662], ["Se", "4c", 0.168, 0.7924, 0.8515], ["Se", "4c", 0.2039, 0.3793, 0.3512]], "relaxed_in": "r²SCAN+rVV10", "starting_structure": "a calculated one from the Alexandria database"}, "values": {"host_band_gap_eV": 1.77, "stable_charges": [1, -1], "transition_levels": [{"charges": "+1/-1", "above_valence_band_eV": 0.44, "below_conduction_band_eV": 1.32}], "formation_energy_with_fermi_level_at_valence_band_top_eV": {"+1": 0.68, "-1": 1.56}, "formation_energy_with_fermi_level_in_mid_gap_eV": 0.68, "growth_for_these_energies": {"favours_the_defect": "most", "chemical_potentials_from_elements_at_0_K_eV": {"P": -0.18, "Se": 0.0}, "in_equilibrium_with": ["the phases into which the crystal would decompose, in its place", "solid As₂Se₃ from the Materials Project", "solid P₂Se₇ (structure by analogy)"]}}, "ground_state": {"method": "r²SCAN+rVV10", "program": "our DFT code", "energy_above_hull_meV_per_atom": 15, "magnetic_order": "none"}, "notes_on_the_results": {"notes": ["Charges from +1 to −1 were calculated, in a supercell of 48 atoms whose images lie 9.9 Å apart. There, at one mean-value k-point, away from Γ, VASP relaxed ten defect structures with PBEsol, and then, with r²SCAN+rVV10, the best at each charge that the defect held. A relaxation stops, often at its first step in the second functional, once it is predicted to gain under 4 meV more in the first or 8 meV in the second, and that gain is counted. One that runs out of steps may have up to 50 meV left. The size correction (after Kumagai and Oba) uses a static permittivity of 7.4 to 18.3 by axis. Of three sites it is on the one that is lowest at a charge of −1, by 0.32 and 0.35 eV in PBEsol. Its other charges were started only there, and on another site its levels may differ. Of the four sites that Se has, only three were calculated.", "Aligned by the mean electrostatic potential, HSE06's valence-band top lies 0.21 eV below r²SCAN+rVV10's, and its conduction-band bottom 0.29 eV above r²SCAN+rVV10's, whose gap is 1.27 eV with the supercell's settings. Unless it is said below, a deep level stays put while those edges move, so its depth changes by that edge's shift.", "The level (+1/−1) takes more than one electron at once (negative U), and there the charge 0 lies 0.40 eV higher by a hydrogen-like estimate.", "At a charge of −1, it has 1 Se at 2.29 Å and 2 As at 2.38 to 2.43 Å, where Se had 1 Se at 2.36 Å and 1 As at 2.47 Å. At a charge of +1, it has 2 Se at 2.26 to 2.44 Å and 1 As at 2.41 Å, where Se had 1 Se at 2.36 Å and 1 As at 2.47 Å, and lies 1.2 Å off the site.", "These energies put the crystal 15 meV per atom above its competing phases of other formulas, which is within the functional's error, so it is taken as level with them, which narrows the chemical potentials' range or fixes them.", "With the Fermi level less than 0.21 eV below the conduction-band bottom its energy is below zero, so it would form until it had pushed the Fermi level back."]}, "run_times": {"this_property": ["Our DFT code, r²SCAN single point, 2 runs (12 atoms): 17 s (36 k-points) and 41 s (120 k-points) on 4 vCPUs (AMD EPYC).", "Our DFT code, r²SCAN single point with band energies (12 atoms, 36 k-points, bands at 84 k-points): 17 s on 16 vCPUs (AMD EPYC).", "Our DFT code, r²SCAN single point with band energies, 4 runs (12 atoms): from 14 s (36 k-points, bands at 15 k-points) to 25 s (81 k-points, bands at 4 k-points) on 4 vCPUs (AMD EPYC), summing to 78 s.", "Our DFT code, HSE06 single point with band energies (12 atoms, 54 k-points, bands at 6 k-points): 4.5 min on 16 vCPUs (AMD EPYC).", "Our DFT code, r²SCAN DFPT Γ-point phonons, permittivity and Born charges with their ground state (12 atoms, 80 k-points, further k-points of its own for the field's response): 1.8 min on 16 vCPUs (AMD EPYC).", "pydefect, finite-size charge corrections, 9 runs: 2 to 3 s each on 4 vCPUs (AMD EPYC), summing to 19 s.", "Its runs, timed or not, include those on the perfect crystal, and any on an element, but not those behind its hull of competing phases."]}}